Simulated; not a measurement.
{"formula": "Al2O3", "space_group": "R-3c", "property": "point defect", "of": {"defect": "P on Al's site"}, "method": {"name": "r²SCAN supercell at one k-point, searched from several starting structures in PBEsol, relaxed in VASP, given its energies by single points in our DFT code, corrected for its size, and set against HSE06's band edges, with VASP's changes of energy in a larger supercell of 190 atoms", "program": "VASP 6.6.1 for the supercells' structures, with our DFT code for their energies, our DFT code for the band edges and the permittivity, and pydefect 0.10.1 for the correction", "known_error": "This sort of defect wasn't checked systematically, but donors' levels deeper than 0.1 eV were 0.4 eV from measured ones on average, and anion vacancies' 0.6 eV; formation energies were 0.5 eV off for Schottky and Frenkel pairs, nearly all in halides, and a like calculation of neutral oxygen vacancies was 0.8 eV off; those tests had no larger supercell. All those tests but the oxygen vacancies' had VASP's energies for the supercells, and not our DFT code's. The cells weren't relaxed again in our DFT code, which would usually change the energies only slightly. A capture's relaxation and emission peak are more sensitive to that."}, "notes": ["Charges from +2 to −4 were calculated, in a supercell of 80 atoms whose images lie 9.5 Å apart. There, at one mean-value k-point, away from Γ, VASP relaxed 35 defect structures with PBEsol, and then, with r²SCAN, the best at each charge that the defect held. A relaxation stops, often at its first step in the second functional, once it is predicted to gain under 4 meV more in the first or 8 meV in the second, and that gain is counted. One that runs out of steps may have up to 50 meV left. The size correction (after Kumagai and Oba) uses a static permittivity of 9.3 to 11.3 by axis.", "The remaining notes are on the crystal's structure and ground state.", "The gap in r²SCAN is typically 20 to 30% too narrow, by our tests."], "values": {"host_band_gap_eV": 8.09, "stable_charges": [2, 0, -1, -2, -4], "further_charges_may_be_stable": true, "transition_levels": [{"charges": "+2/0", "above_valence_band_eV": 4.79, "below_conduction_band_eV": 3.3}, {"charges": "0/-1", "above_valence_band_eV": 6.09, "below_conduction_band_eV": 2.01}, {"charges": "-1/-2", "above_valence_band_eV": 6.39, "below_conduction_band_eV": 1.7}, {"charges": "-2/-4", "above_valence_band_eV": 7.38, "below_conduction_band_eV": 0.72}], "formation_energy_with_fermi_level_at_valence_band_top_eV": {"+2": -4.53, "+1": 0.48, "0": 5.06, "-1": 11.15, "-2": 17.54, "-3": 24.98, "-4": 32.3}, "formation_energy_with_fermi_level_in_mid_gap_eV": 3.57, "growth_for_these_energies": {"favours_the_defect": "most", "chemical_potentials_from_elements_at_0_K_eV": {"P": 0.0, "Al": -2.93}, "in_equilibrium_with": ["elemental P", "solid AlPO₄ from the Materials Project"]}, "unpaired_electrons": {"+2": 0, "0": 0, "-1": 1, "-2": 0, "-4": 0}, "capture_of_a_carrier": {"charge_before": 0, "captures": "hole", "zero_phonon_line_eV": 4.58, "relaxation_energy_eV": 1.65, "mean_phonon_energy_meV": 82, "huang_rhys_factor": 20.2, "classical_barrier_to_nonradiative_capture_eV": 1.31, "emission_peak_if_radiative_eV": 2.93, "emission_width_at_300_K_eV": 0.9}}, "structure": {"cell": {"a": 4.759, "c": 12.995}, "sites": [["Al", "12c", 0, 0, 0.1481], ["O", "18e", 0.3064, 0, 0.25]], "relaxed_in": "r²SCAN", "starting_structure": "a measured one from the Crystallography Open Database"}, "ground_state": {"method": "r²SCAN", "program": "our DFT code", "energy_above_hull_meV_per_atom": 0, "magnetic_order": "none"}, "notes_on_the_results": {"notes": ["Aligned by the mean electrostatic potential, HSE06's valence-band top lies 0.89 eV below r²SCAN's, and its conduction-band bottom 0.05 eV above r²SCAN's, whose gap is 7.16 eV with the supercell's settings. Unless it is said below, a deep level stays put while those edges move, so its depth changes by that edge's shift.", "The formation energies and levels are from single points in our DFT code with r²SCAN, at the same k-point, on the structures that VASP relaxed: the perfect cell's and the defect's at charges of +2, +1, 0, −1, −2, −3 and −4. The elements' energies are our DFT code's too, as the chemical potentials are. The structures, the spins, the orbitals that decide which states count, the changes in the larger supercell and the relaxation that follows a capture are VASP's. So are r²SCAN's own gap and band edges above, and the energy by which the perfect crystal traps a carrier, which therefore compares only roughly with the energies here.", "With r²SCAN, VASP also relaxed the states that are stable or nearly so in a larger supercell, of 190 atoms whose images lie 12.7 Å apart, and corrected them likewise. That changed their energies by −0.04 eV at +2, +0.02 eV at +1, −0.02 eV at 0, −0.07 eV at −1, −0.17 eV at −2, −0.24 eV at −3 and −0.37 eV at −4. The results include those changes, while the structures, the relaxation that follows a capture and any other state's energy are the first cell's. Counting from the valence-band top, the first cell alone gave (+2/0) at 4.79 eV; (0/−1) at 6.13 eV; (−1/−2) at 6.49 eV; (−2/−4) at 7.48 eV. A still larger cell might move (−2/−4) by up to as much again, either way.", "The level (+2/0) takes more than one electron at once (negative U), and there the charge +1 lies 0.21 eV higher. The level (−2/−4) takes more than one electron at once, but there the charge −3 lies 0.06 eV higher, so near that a negative U isn't shown.", "At a charge of +2, it has 6 O at 1.69 to 1.80 Å, where Al had 6 O at 1.86 to 1.97 Å. At a charge of 0, it has 3 O at 1.73 Å, where Al had 6 O at 1.86 to 1.97 Å (of which 3 O are now 2.39 Å away), and lies 0.3 Å off the site. At a charge of −1, with one unpaired electron and 64% of the atoms' spin on one P, it has 3 O at 1.87 to 1.95 Å, where Al had 6 O at 1.86 to 1.97 Å (of which 3 O are now 2.59 Å away), and lies 0.6 Å off the site. At a charge of −2, it has 3 O at 1.93 Å, where Al had 6 O at 1.86 to 1.97 Å (of which 3 O are now 2.81 Å away), and lies 0.9 Å off the site. At a charge of −4, it has 2 O at 1.82 to 1.98 Å, where Al had 6 O at 1.86 to 1.97 Å (of which 4 O are now 2.57 to 3.00 Å away), and lies 1.0 Å off the site, and one Al atom has moved 0.8 Å towards the defect's site.", "At a charge of 0 the defect can capture a hole from the valence-band top, which frees 4.58 eV. The atoms then move, by 1.5 amu^½ Å in mass-weighted distance, and give 1.65 eV to phonons, so the emission peaks at 2.93 eV. Of that relaxation, 0.50 eV is the correction for the cell's size, mostly for the ions' polarisation beyond it. The motion and its forces are only those within the cell. By the forces that set off that motion, the phonons' mean energy is 82 meV, and so the Huang–Rhys factor is 20. That makes the band 0.86 eV wide at half its height in the cold, and 0.90 eV at 300 K. The two states' parabolas cross 1.3 eV up, which is the classical barrier to capture without light. Any error in HSE06's gap passes into these energies. This capture is at the level (+1/0), 4.58 eV above the valence-band top and 3.51 eV below the conduction-band bottom. That isn't among the levels above, since the state at a charge of +1 misses being stable by 0.21 eV where it comes nearest. In that state, with one unpaired electron and 47% of the atoms' spin on one P, it has 3 O at 1.63 Å, where Al had 6 O at 1.86 to 1.97 Å (of which 3 O are now 2.24 Å away). Stiff modes rule the phonons' mean energy, so the Huang–Rhys factor is a lower bound. The hole is taken from its band's edge, though by this method it first traps itself in this crystal, by 0.81 eV, which would lower the zero-phonon line by as much. In our tests in GaN, this method's emission peaks were 0.15 to 0.9 eV too low.", "O₂ is taken as no richer than at 1000 K and 1 bar, and all else is at 0 K. With the Fermi level less than 2.26 eV above the valence-band top, or less than 0.02 eV below the conduction-band bottom, its energy is below zero, so it would form until it had pushed the Fermi level back.", "The size correction reaches 2.9 eV in the first supercell, so the energy at a charge of −3 and −4 is less sure. Only the nearest neighbours are listed, so longer bonds may be left out. HSE06 often makes so wide a gap too narrow, by a few tenths of an eV or, in the widest, by over 2 eV, so levels may lie further from one edge or both than is given, and one just inside the true gap may be missed. The edges' error also passes into the formation energies of charged states, and of those with a shallow or localised carrier.", "The functionals r²SCAN, HSE06 and DD-RSH-CAM agree that this defect can turn positive (a donor level) or negative (an acceptor level), but not on its charges: in r²SCAN and HSE06 it is stable at a charge of +2, 0, −1, −2 and −4; in DD-RSH-CAM at +2, 0, −2, −3 and −4. A level counts here however deep it is, and needn't dope the crystal. Further charges may be stable in r²SCAN and DD-RSH-CAM. Of the levels that can be compared, (+2/0) differs most: r²SCAN, HSE06 and DD-RSH-CAM put it 59%, 59% and 61% of the way up their gaps, and differ by 2% of the gap. These results aren't independent: each hybrid starts from r²SCAN's structures and spins and tries no other charge, and r²SCAN takes HSE06's band edges. The programs differ too, since r²SCAN's energies are our DFT code's and a hybrid's are VASP's, which can account for part of any disagreement. In r²SCAN, the two programs put this defect's levels up to 0.04 eV apart, or 0.6% of the gap."]}, "run_times": {"this_property": ["Our DFT code, r²SCAN single point, 9 runs: from 6 s (10 atoms, 100 k-points) to 55 s (80 atoms, 1 k-point, spin-polarised, charged cell) on 4 vCPUs (Intel Xeon), summing to 3.6 min.", "Our DFT code, HSE06 single point with band energies (10 atoms, 4×4×4 k-mesh, bands at 1 k-point): 9 s on 16 vCPUs (AMD EPYC).", "Our DFT code, r²SCAN single point with band energies (10 atoms, 6×6×6 k-mesh, bands at 4 k-points): 5 s on 4 vCPUs (Intel Xeon).", "Our DFT code, r²SCAN DFPT Γ-point phonons, permittivity and Born charges with their ground state (10 atoms, 100 k-points, further k-points of its own for the field's response): 9 s on 16 vCPUs (AMD EPYC).", "pydefect, finite-size charge corrections, 42 runs: 2 to 4 s each on 4 vCPUs (AMD EPYC), summing to 2.0 min.", "Its runs, timed or not, include those on the perfect crystal, and any on an element, but not those behind its hull of competing phases."]}}